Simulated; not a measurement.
{"material": "amorphous Sb₄₇Se₂₉Te₂₄", "family": "infrared chalcogenide glasses", "design": {"base": "Sb", "second": "Te", "second_percent": 24, "third": "Se", "third_percent": 29, "fourth": null, "fourth_percent": 0}, "nominal_atomic_percent": {"Sb": 47.0, "Se": 29.0, "Te": 24.0}, "method": "One cell of this glass, which learned potentials quenched from the melt and DFT then relaxed. One cell's values scatter about the glass's. The melts were cooled under a load, which was chosen to bring six trial glasses near their measured densities. So fast a quench leaves more disorder than a real glass has, and the composition may really crystallise or unmix. VASP then calculated the cells in r²SCAN+rVV10 at one k-point, without spin. A learned potential proposes how the ions follow a strain or a field, and directions in which it slides are pinned. That can leave one cell's modulus a fifth too high. The moduli are Voigt's averages, an upper bound. Neighbours are counted within 0.4 Å of the sum of their covalent radii but not across four-membered rings, and their means are over the atoms. The mean bond length averages each kind of bond's median. The formation energy is from the elements' crystals and molecules, with no correction. The electrons' responses are plain r²SCAN's. The spectrum is of independent electrons on a finer mesh, with the empty bands raised by HSE06's shift. Tauc's line is fitted where α is 100,000 to 400,000 per cm. The index is at 1550 nm, from that spectrum alone. The index leaves out the defects' absorption, below the Tauc gap or under 0.25 eV in r²SCAN. A nearly gapless cell's index can be a fifth from the others'.", "check_against_measurements": {"summary": "Against measurements on chalcogenide films and glasses, this method's mean error, and its root-mean-square error in a change, were: density 3% low and 4% (32 cases, and 1 with no value); Young's modulus 14% low and 20% (32 cases); index 7% high and 11% (18 cases); dielectric constant κ 4% high and 24% (8 cases, and 2 with no value); Tauc gap 22% low and 29% (27 cases). Over amorphous materials of all sorts, they were 1% high and 2% for 50 bond lengths, and 1% high and 13% for 53 coordination numbers. Between like materials the Tauc gap did no better than predicting no change. There were too few cases to judge dielectric constant κ. No formation energy or thermal conductivity was compared.", "properties": {"density": {"bar": "met", "least_change_taken_as_resolved": "10%"}, "Young's modulus": {"bar": "missed, with an error in a change of 20%, against a bar of 13% and 44% for predicting no change", "least_change_taken_as_resolved": "22%"}, "refractive index": {"bar": "missed, with an error in a change of 11%, against a bar of 3.5% and 22% for predicting no change", "least_change_taken_as_resolved": "13%"}, "mean bond length": {"bar": "missed, with an error in a change of 2.7% among films, against a bar of 2% and 22% for predicting no change", "least_change_taken_as_resolved": "4%"}, "mean coordination number": {"bar": "missed, with an error in a change of 13% (15% among films), against a bar of 10% and 69% for predicting no change", "least_change_taken_as_resolved": "17%"}}, "failed": {"Tauc gap, between like materials": "an error in a change of 29%, against a bar of 9% and 24% for predicting no change"}}, "atoms_in_the_cell": {"Sb": 46, "Se": 29, "Te": 24}, "density_g_per_cm3": 5.598, "youngs_modulus_gpa": 20.823, "mean_coordination": 2.707, "mean_bond_length_angstrom": 2.793, "formation_energy_ev_per_atom": -0.078, "static_dielectric_constant": 39.681, "refractive_index": 4.326, "tauc_gap_ev": 0.927, "bulk_modulus_gpa": 17.298, "shear_modulus_gpa": 8.013, "electronic_dielectric_constant": 16.089, "hse06_gap_between_levels_at_gamma_ev": 0.917, "failures": [], "structure_from_the_learned_potential": {"cubic_cell_side_angstrom": 14.598, "positions_angstrom": {"Sb": [[9.926, 13.138, 6.758], [7.389, 7.116, 10.863], [0.079, 2.867, 10.492], [12.689, 6.983, 5.75], [13.954, 3.037, 0.419], [13.876, 0.361, 13.951], [13.646, 13.03, 11.272], [11.612, 11.467, 14.444], [3.29, 5.831, 3.276], [1.406, 4.154, 6.595], [2.696, 11.842, 8.811], [0.028, 10.297, 6.158], [9.893, 0.275, 13.001], [3.905, 9.668, 5.626], [3.601, 11.696, 1.029], [11.775, 5.851, 2.107], [1.058, 2.108, 2.623], [11.042, 6.012, 12.959], [4.155, 5.888, 12.53], [6.885, 10.88, 8.331], [7.468, 0.597, 7.31], [7.856, 11.641, 2.536], [14.338, 0.276, 6.877], [3.658, 1.274, 8.562], [7.217, 3.227, 12.094], [6.136, 6.549, 2.876], [0.509, 6.022, 12.737], [13.817, 9.411, 11.701], [2.297, 14.552, 12.458], [6.07, 3.079, 7.876], [7.865, 8.841, 14.048], [12.284, 3.093, 4.88], [13.551, 11.311, 3.693], [5.851, 13.306, 11.362], [8.403, 4.621, 6.872], [10.96, 11.107, 4.981], [5.638, 1.828, 14.159], [4.591, 13.432, 5.108], [9.276, 2.871, 14.088], [5.178, 2.862, 5.12], [3.67, 8.609, 13.591], [1.535, 8.074, 5.039], [10.72, 7.246, 9.086], [10.795, 2.131, 9.403], [8.731, 9.057, 5.271], [0.662, 9.201, 0.943]], "Se": [[11.59, 5.363, 7.479], [5.059, 6.186, 10.119], [4.657, 13.595, 2.463], [13.23, 8.935, 2.601], [1.901, 12.139, 6.129], [9.315, 11.766, 8.845], [4.534, 1.007, 11.277], [2.027, 10.55, 2.779], [8.202, 7.941, 8.434], [11.768, 13.998, 0.644], [7.553, 2.157, 1.304], [11.833, 1.726, 11.935], [5.324, 13.19, 8.223], [7.292, 11.293, 5.744], [13.616, 2.708, 7.577], [13.575, 5.335, 10.734], [6.37, 13.941, 13.882], [9.956, 12.924, 3.295], [0.039, 11.419, 13.227], [6.734, 0.342, 4.744], [2.136, 7.037, 0.747], [11.889, 9.067, 7.091], [9.568, 2.264, 6.62], [10.458, 6.39, 4.254], [13.229, 7.384, 13.97], [3.85, 5.136, 5.855], [1.485, 8.13, 11.427], [8.84, 9.243, 2.688], [9.714, 6.367, 0.635]], "Te": [[8.689, 11.63, 14.374], [3.91, 9.226, 8.387], [14.377, 11.011, 9.331], [0.85, 6.839, 7.516], [1.659, 2.839, 12.973], [11.342, 2.989, 2.133], [1.272, 0.018, 9.637], [9.447, 4.824, 10.269], [11.998, 14.057, 8.533], [3.561, 3.357, 1.909], [3.443, 11.827, 11.853], [8.391, 0.84, 10.455], [2.547, 3.843, 9.376], [11.047, 11.941, 11.727], [6.602, 5.683, 13.864], [13.037, 0.448, 4.302], [7.594, 4.247, 4.084], [10.127, 8.546, 12.13], [1.488, 14.159, 0.99], [6.236, 9.645, 11.853], [5.388, 9.339, 1.323], [2.663, 1.119, 5.662], [6.067, 7.622, 5.478], [14.577, 4.645, 3.934]]}}, "structure_relaxed_by_dft": {"cubic_cell_side_angstrom": 14.812, "positions_angstrom": {"Sb": [[10.37, 13.354, 6.896], [7.451, 7.204, 10.978], [0.115, 2.852, 10.599], [12.83, 7.107, 5.981], [13.948, 3.263, 0.46], [13.759, 0.558, 14.312], [14.697, 13.612, 11.927], [11.786, 11.812, 14.809], [3.465, 5.939, 3.289], [1.463, 4.135, 6.552], [2.994, 12.031, 9.062], [0.086, 10.389, 6.582], [9.85, 0.34, 12.889], [3.879, 9.868, 5.851], [3.627, 11.648, 1.015], [11.89, 6.144, 2.274], [0.938, 2.357, 2.632], [11.122, 6.131, 13.349], [4.151, 5.971, 12.725], [7.13, 11.206, 8.421], [7.693, 0.471, 7.133], [8.034, 11.754, 2.679], [14.46, 0.246, 6.826], [3.698, 1.299, 8.648], [7.065, 3.381, 12.35], [6.369, 6.584, 3.027], [0.406, 6.11, 12.974], [13.935, 9.898, 12.08], [2.422, 14.704, 13.183], [6.172, 2.895, 7.611], [7.966, 9.025, 14.244], [12.427, 3.217, 4.992], [13.778, 11.46, 4.116], [5.994, 13.67, 11.234], [8.403, 4.582, 6.73], [11.115, 11.149, 5.163], [5.575, 1.734, 14.304], [4.728, 13.553, 4.818], [9.217, 2.86, 14.215], [5.248, 2.641, 4.841], [3.5, 8.663, 13.764], [1.501, 8.215, 5.241], [10.863, 7.134, 9.351], [10.958, 2.305, 9.572], [8.727, 9.048, 5.475], [0.505, 9.442, 1.126]], "Se": [[11.742, 5.374, 7.621], [5.016, 6.307, 10.324], [4.703, 13.689, 2.172], [13.412, 9.149, 2.915], [2.147, 12.057, 6.266], [9.503, 12.093, 9.007], [4.699, 1.128, 11.117], [1.991, 10.744, 2.867], [8.416, 8.001, 8.624], [11.628, 14.388, 0.682], [7.494, 2.08, 1.224], [11.873, 1.925, 12.074], [5.529, 13.395, 8.115], [7.404, 11.326, 5.83], [13.853, 2.715, 7.454], [13.822, 5.331, 10.908], [6.758, 14.301, 13.687], [10.221, 12.937, 3.416], [0.101, 11.633, 13.819], [6.922, 0.201, 4.564], [2.001, 7.277, 0.77], [12.098, 9.086, 7.428], [9.714, 2.292, 6.544], [10.601, 6.566, 4.472], [13.297, 7.409, 14.219], [4.004, 4.934, 5.717], [1.411, 8.221, 11.769], [8.953, 9.34, 2.897], [9.818, 6.595, 0.772]], "Te": [[8.847, 11.758, 14.715], [4.029, 9.37, 8.627], [0.148, 11.411, 9.895], [1.039, 6.75, 7.632], [1.512, 2.724, 13.113], [11.472, 3.292, 2.148], [1.273, 0.041, 9.497], [9.434, 4.724, 10.241], [12.441, 14.117, 8.655], [3.437, 3.587, 1.729], [3.716, 12.093, 11.972], [8.516, 1.05, 10.362], [2.6, 3.85, 9.415], [11.601, 12.104, 12.059], [6.608, 5.716, 14.08], [13.104, 0.628, 4.206], [7.771, 4.207, 3.923], [10.16, 8.575, 12.301], [1.167, 14.429, 1.045], [6.32, 9.669, 12.016], [5.42, 9.456, 1.339], [2.859, 0.866, 5.339], [6.168, 7.548, 5.677], [14.753, 4.837, 3.983]]}}, "run_times": ["melt and quench on a learned NEP in LAMMPS, and an anneal on PET-MAD-S 1.6, 6 runs (99 to 101 atoms): 1,007 to 1,453 s each on 4 vCPUs (AMD EPYC).", "r²SCAN+rVV10 relaxation in VASP, 6 runs (99 to 101 atoms): 588 to 1,195 s each on 16 vCPUs (AMD EPYC).", "r²SCAN response to a field in VASP, 4 runs (99 to 101 atoms): 1,924 to 4,739 s each on 16 vCPUs (AMD EPYC).", "r²SCAN+rVV10 force constants in VASP, 3 runs (99 to 101 atoms): 537 to 753 s each on 16 vCPUs (AMD EPYC, Intel Xeon).", "r²SCAN+rVV10 elastic constants in VASP, 6 runs (99 to 101 atoms): 821 to 1,932 s each on 16 vCPUs (AMD EPYC, Intel Xeon).", "HSE06 levels in VASP, 4 runs (99 to 101 atoms): 165 to 241 s each on 16 vCPUs (AMD EPYC, Intel Xeon).", "r²SCAN optical spectrum in VASP, 4 runs (99 to 101 atoms): 415 to 930 s each on 16 vCPUs (AMD EPYC, Intel Xeon)."]}